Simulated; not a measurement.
{"material": "Ni(111) on PbWO₄(101) (scheelite structure)", "family": "metal films on oxides and halides", "design": {"metal": "Ni(111)", "substrate": "PbWO4(101)"}, "interface": "Ni(111) on PbWO₄(101) (scheelite structure)", "metal_structure": "fcc", "model": "A clean film on a clean face, at 0 K. It is strained to a common cell with at least six of its atoms to a layer, and never to a smaller one or a multiple of that, even where the two lattices match, so it usually meets the face at many different sites. The work of adhesion is the work to part them, or twice the metal's surface energy if that is less. The contact angle follows from it by the Young–Dupré equation.", "method": "r²SCAN+rVV10 with PAW at 450 eV, in the DFT code. The learned potential PET-MAD searched for the face's reconstruction and the film's placing, and DFT relaxed the lowest that it found, with the ceramic's lower half held and the film's outer layers rigid. There is no dipole correction. Each material's crystal and surface energy, and an insulator's band edges, were calculated once beforehand, and aren't among this design's timed runs.", "check_against_measurements": {"summary": "The work of adhesion was compared with published wetting, mostly read at second hand (Harding 1970, Ogino 1973, Li 1992, Gladkikh 2015, and others). Nearly all is of liquid drops, whose works were divided by 0.78, the median ratio of the liquids' measured tensions to the calculated surface energies. On 46 pairs, changes were 0.73 J/m² off, against 0.84 for predicting none, but changes of substrate alone were no better than predicting none, and Fe, Co and Ni on silica came out about 1 J/m² too low. So the least change is supported only for a change of metal. A single contact angle, fitted to all pairs, does better, at 0.60. Pairs that reacted in the laboratory were left out, though some are allowed here, such as Ti on MgO. The angle was not scored, and the height and the barrier are unchecked. Three pairs that were found later, on Y₂O₃ and BaTiO₃, were missed by 0.4 to 0.6 J/m², and leave those figures nearly as they are. Only 16 of the listed crystals were compared, so the rest are unchecked, as are films of Sb, Bi and compounds.", "properties": {"work of adhesion": {"bar": "missed, with an error in a change of 0.73 J/m² where at most 0.45 was allowed, and 73% of signs right where 80% were needed", "least_change_taken_as_resolved": "0.8 J/m²"}}, "failed": {"a work of adhesion's change between two substrates": "an error in a change of 0.68 J/m², against a bar of 0.45 and 0.60 for predicting no change"}}, "warnings": ["The pair was screened for reactions by a potential with no spin, which can miss this metal's.", "There is no Hubbard U, and no spin unless the metal is a magnet, so electrons that pass to the oxide's cations are poorly described.", "There is no spin–orbit coupling, which weakens the bonds of metallic bismuth, and lowers the conduction edge of a compound of lead or bismuth."], "work_of_adhesion_J_per_m2": 0.78, "work_to_part_J_per_m2": 0.78, "work_to_part_before_sides_relax_J_per_m2": 1.01, "work_to_part_by_PET_MAD_J_per_m2": 0.54, "given_back_as_sides_relax_J_per_m2": {"film": 0.08, "ceramic": 0.16}, "contact_angle_degrees": 133, "metal_surface_energy_J_per_m2": 2.47, "ceramic_surface_energy_mean_of_both_faces_J_per_m2": 0.5, "first_layer_above_highest_ceramic_atom_angstrom": 2.05, "first_layer_to_nearest_ceramic_atom": {"Ni–Pb": {"least_angstrom": 2.56, "mean_angstrom": 3.39, "film_atoms": 21, "film_atoms_near_the_least": 4, "near_means_within_angstrom": 0.35}, "Ni–O": {"least_angstrom": 1.99, "mean_angstrom": 2.94, "film_atoms": 21, "film_atoms_near_the_least": 4, "near_means_within_angstrom": 0.35}, "Ni–W": {"least_angstrom": 3.25, "mean_angstrom": 4.16, "film_atoms": 21, "film_atoms_near_the_least": 4, "near_means_within_angstrom": 0.35}}, "in_the_top_angstrom_of_a_cell_of_the_bare_face": "3 O and 1 Pb", "area_angstrom2": 107.3, "film_principal_strains": [0.0193, -0.0366], "angle_as_laid_between_film_shortest_in_plane_bond_and_face_shortest_repeat_degrees": 7.2, "k_mesh": [4, 2, 1], "electron_barrier_with_HSE06_edges_eV": 2.0, "ceramic_HSE06_gap_on_its_mesh_eV": 4.36, "barrier_range_over_the_middle_atoms_eV": 0.38, "barrier_definition": "The bulk's HSE06 conduction edge, lined up on the electrostatic potential at the slab's middle atoms, less the slab's r²SCAN+rVV10 Fermi level. The range is the span of those atoms' line-ups. That span is between single sites of a thin, relaxed slab, and isn't the mean's error. In 173 test designs the innermost atoms alone moved the mean by at most about 0.25 eV.", "bulk_HSE06_and_r2SCAN_edges_seconds_on_16_CPUs": 376, "crystals": ["PbWO₄ is indexed in I41/a, with a = 5.452 Å, c = 11.933 Å, as DFT relaxed it. It started from the Crystallography Open Database's entry 9009813, which PET-MAD relaxed first."], "structure_relaxed_by_PET_MAD": {"cell_angstrom": [[-5.011, 5.035, 0.0], [-11.289, -10.07, 0.0], [0.0, 0.0, 27.887]], "elements": ["Pb", "Pb", "Pb", "O", "O", "O", "O", "O", "O", "O", "O", "O", "W", "W", "W", "O", "O", "O", "O", "O", "O", "W", "W", "W", "O", "O", "O", "O", "O", "O", "O", "O", "O", "Pb", "Pb", "Pb", "Pb", "Pb", "Pb", "O", "O", "O", "O", "O", "O", "O", "O", "O", "W", "W", "W", "O", "O", "O", "O", "O", "O", "W", "W", "W", "O", "O", "O", "O", "O", "O", "O", "O", "O", "Pb", "Pb", "Pb", "Ni", "Ni", "Ni", "Ni", "Ni", "Ni", "Ni", "Ni", "Ni", "Ni", "Ni", "Ni", "Ni", "Ni", "Ni", "Ni", "Ni", "Ni", "Ni", "Ni", "Ni", "Ni", "Ni", "Ni", "Ni", "Ni", "Ni", "Ni", "Ni", "Ni", "Ni", "Ni", "Ni", "Ni", "Ni", "Ni", "Ni", "Ni", "Ni", "Ni", "Ni", "Ni", "Ni", "Ni", "Ni", "Ni", "Ni", "Ni", "Ni", "Ni", "Ni", "Ni", "Ni", "Ni", "Ni", "Ni", "Ni", "Ni", "Ni", "Ni", "Ni", "Ni", "Ni", "Ni", "Ni", "Ni", "Ni", "Ni", "Ni", "Ni", "Ni", "Ni", "Ni", "Ni", "Ni", "Ni", "Ni", "Ni", "Ni", "Ni", "Ni", "Ni", "Ni", "Ni"], "positions_angstrom": [[-8.578, -5.43, 5.634], [-15.682, -5.43, 5.634], [-6.486, -0.395, 5.634], [-8.982, -1.136, 5.5], [-11.074, -6.171, 5.5], [-1.878, -1.136, 5.5], [-11.712, -1.904, 6.036], [-13.804, -6.939, 6.036], [-4.608, -1.904, 6.036], [-13.634, -4.142, 6.412], [-4.438, 0.892, 6.412], [-6.531, -4.142, 6.412], [-10.054, -1.877, 6.676], [-12.147, -6.912, 6.676], [-2.95, -1.877, 6.676], [-9.478, -3.591, 6.914], [-11.57, -8.626, 6.914], [-7.385, 1.444, 6.914], [-9.138, -6.584, 7.589], [-4.953, 3.486, 7.589], [-7.046, -1.549, 7.589], [-13.568, -3.242, 7.921], [-4.372, 1.792, 7.921], [-6.465, -3.242, 7.921], [-9.942, -0.999, 8.24], [-12.035, -6.034, 8.24], [-2.839, -0.999, 8.24], [-11.941, -3.136, 8.644], [-2.745, 1.899, 8.644], [-4.838, -3.136, 8.644], [-14.589, -4.162, 9.067], [-5.393, 0.873, 9.067], [-7.486, -4.162, 9.067], [-10.022, -4.692, 9.182], [-0.826, 0.343, 9.182], [-7.93, 0.343, 9.182], [-11.398, -1.146, 10.432], [-13.527, -6.16, 10.397], [-4.279, -1.113, 10.365], [-8.939, -6.741, 10.576], [-4.764, 3.294, 10.535], [-6.832, -1.697, 10.532], [-9.504, -2.823, 11.026], [-11.603, -7.763, 10.93], [-7.413, 2.227, 10.826], [-11.46, -4.932, 11.678], [-2.287, 0.132, 11.425], [-9.38, 0.032, 11.493], [-9.989, -7.642, 11.701], [-5.813, 2.364, 11.64], [-7.843, -2.641, 11.662], [-14.341, -4.259, 11.995], [-5.024, 0.78, 11.995], [-7.195, -4.286, 11.996], [-12.044, -2.375, 12.834], [-2.772, 2.728, 12.644], [-4.732, -2.37, 12.665], [-11.612, -4.068, 13.213], [-2.19, 1.06, 12.946], [-9.104, 1.018, 12.953], [-7.822, -1.794, 13.221], [-9.925, -6.753, 13.242], [-5.854, 3.352, 13.115], [-10.106, -4.019, 14.211], [-11.814, -8.869, 13.536], [-7.377, 1.131, 13.335], [-12.798, -4.846, 14.327], [-3.131, 0.34, 14.306], [-4.888, -4.686, 14.423], [-8.023, -5.541, 14.055], [-15.234, -5.606, 13.947], [-5.81, -0.586, 13.989], [-17.89, 0.229, 16.244], [-14.57, -3.118, 16.439], [-15.236, -5.531, 16.495], [-16.239, -1.471, 16.421], [-16.897, -3.838, 16.374], [-17.569, -6.249, 16.421], [-18.234, -8.628, 16.396], [-18.582, -2.183, 16.421], [-19.255, -4.571, 16.201], [-19.905, -6.973, 16.412], [-20.597, -9.364, 16.225], [-21.21, -11.757, 16.424], [-20.922, -2.874, 16.44], [-21.574, -5.276, 16.493], [-22.235, -7.654, 16.449], [-22.907, -10.088, 16.444], [-12.244, -2.4, 16.425], [-23.897, -5.989, 16.444], [-24.516, -8.363, 16.445], [-13.924, -0.757, 16.511], [-15.511, 0.984, 16.19], [-16.994, 1.226, 18.327], [-13.654, -2.121, 18.433], [-14.292, -4.499, 18.394], [-15.339, -0.418, 18.384], [-15.997, -2.834, 18.398], [-16.65, -5.221, 18.406], [-17.32, -7.623, 18.402], [-17.659, -1.141, 18.366], [-18.329, -3.57, 18.346], [-18.983, -5.933, 18.365], [-19.662, -8.367, 18.338], [-20.305, -10.728, 18.383], [-19.981, -1.873, 18.424], [-20.629, -4.254, 18.396], [-21.297, -6.661, 18.424], [-21.962, -9.055, 18.393], [-22.622, -11.462, 18.411], [-22.979, -4.971, 18.418], [-23.638, -7.37, 18.422], [-24.283, -9.765, 18.426], [-25.983, -8.115, 18.365], [-11.054, -2.762, 20.386], [-12.725, -1.084, 20.386], [-13.383, -3.482, 20.386], [-14.395, 0.594, 20.386], [-15.053, -1.803, 20.386], [-15.711, -4.201, 20.386], [-16.37, -6.598, 20.386], [-16.724, -0.125, 20.386], [-17.382, -2.522, 20.386], [-18.04, -4.92, 20.386], [-18.698, -7.318, 20.386], [-19.356, -9.715, 20.386], [-19.052, -0.844, 20.386], [-19.71, -3.242, 20.386], [-20.368, -5.639, 20.386], [-21.027, -8.037, 20.386], [-21.685, -10.434, 20.386], [-22.039, -3.961, 20.386], [-22.697, -6.359, 20.386], [-23.355, -8.756, 20.386], [-25.026, -7.078, 20.386], [-18.057, 0.195, 22.387], [-14.716, -3.162, 22.387], [-15.374, -5.559, 22.387], [-16.386, -1.484, 22.387], [-17.044, -3.881, 22.387], [-17.703, -6.279, 22.387], [-18.361, -8.676, 22.387], [-18.715, -2.203, 22.387], [-19.373, -4.6, 22.387], [-20.031, -6.998, 22.387], [-20.689, -9.395, 22.387], [-21.347, -11.793, 22.387], [-21.043, -2.922, 22.387], [-21.702, -5.32, 22.387], [-22.36, -7.717, 22.387], [-23.018, -10.115, 22.387], [-12.387, -2.442, 22.387], [-24.03, -6.039, 22.387], [-24.688, -8.436, 22.387], [-14.058, -0.764, 22.387], [-15.728, 0.914, 22.387]]}, "structure_relaxed_by_DFT": {"cell_angstrom": [[-5.011, 5.035, 0.0], [-11.289, -10.07, 0.0], [0.0, 0.0, 27.887]], "elements": ["Pb", "Pb", "Pb", "O", "O", "O", "O", "O", "O", "O", "O", "O", "W", "W", "W", "O", "O", "O", "O", "O", "O", "W", "W", "W", "O", "O", "O", "O", "O", "O", "O", "O", "O", "Pb", "Pb", "Pb", "Pb", "Pb", "Pb", "O", "O", "O", "O", "O", "O", "O", "O", "O", "W", "W", "W", "O", "O", "O", "O", "O", "O", "W", "W", "W", "O", "O", "O", "O", "O", "O", "O", "O", "O", "Pb", "Pb", "Pb", "Ni", "Ni", "Ni", "Ni", "Ni", "Ni", "Ni", "Ni", "Ni", "Ni", "Ni", "Ni", "Ni", "Ni", "Ni", "Ni", "Ni", "Ni", "Ni", "Ni", "Ni", "Ni", "Ni", "Ni", "Ni", "Ni", "Ni", "Ni", "Ni", "Ni", "Ni", "Ni", "Ni", "Ni", "Ni", "Ni", "Ni", "Ni", "Ni", "Ni", "Ni", "Ni", "Ni", "Ni", "Ni", "Ni", "Ni", "Ni", "Ni", "Ni", "Ni", "Ni", "Ni", "Ni", "Ni", "Ni", "Ni", "Ni", "Ni", "Ni", "Ni", "Ni", "Ni", "Ni", "Ni", "Ni", "Ni", "Ni", "Ni", "Ni", "Ni", "Ni", "Ni", "Ni", "Ni", "Ni", "Ni", "Ni", "Ni", "Ni", "Ni", "Ni", "Ni", "Ni"], "positions_angstrom": [[-8.578, -5.43, 5.634], [-15.682, -5.43, 5.634], [-6.486, -0.395, 5.634], [-8.982, -1.136, 5.5], [-11.074, -6.171, 5.5], [-1.878, -1.136, 5.5], [-11.712, -1.904, 6.036], [-13.804, -6.939, 6.036], [-4.608, -1.904, 6.036], [-13.634, -4.142, 6.412], [-4.438, 0.892, 6.412], [-6.531, -4.142, 6.412], [-10.054, -1.877, 6.676], [-12.147, -6.912, 6.676], [-2.95, -1.877, 6.676], [-9.478, -3.591, 6.914], [-11.57, -8.626, 6.914], [-7.385, 1.444, 6.914], [-9.138, -6.584, 7.589], [-4.953, 3.486, 7.589], [-7.046, -1.549, 7.589], [-13.568, -3.242, 7.921], [-4.372, 1.792, 7.921], [-6.465, -3.242, 7.921], [-9.942, -0.999, 8.24], [-12.035, -6.034, 8.24], [-2.839, -0.999, 8.24], [-11.941, -3.136, 8.644], [-2.745, 1.899, 8.644], [-4.838, -3.136, 8.644], [-14.589, -4.162, 9.067], [-5.393, 0.873, 9.067], [-7.486, -4.162, 9.067], [-10.022, -4.692, 9.182], [-0.826, 0.343, 9.182], [-7.93, 0.343, 9.182], [-11.396, -1.154, 10.444], [-13.527, -6.17, 10.388], [-4.283, -1.129, 10.356], [-8.971, -6.716, 10.543], [-4.784, 3.322, 10.518], [-6.849, -1.684, 10.494], [-9.51, -2.851, 11.026], [-11.628, -7.791, 10.9], [-7.418, 2.229, 10.803], [-11.483, -4.954, 11.563], [-2.28, 0.097, 11.364], [-9.369, 0.012, 11.414], [-10.01, -7.642, 11.659], [-5.821, 2.377, 11.624], [-7.841, -2.633, 11.64], [-14.34, -4.248, 11.95], [-5.012, 0.799, 11.95], [-7.144, -4.256, 11.966], [-12.074, -2.387, 12.748], [-2.773, 2.694, 12.609], [-4.725, -2.393, 12.612], [-11.606, -4.078, 13.104], [-2.194, 1.02, 12.895], [-9.105, 0.988, 12.894], [-7.826, -1.77, 13.188], [-9.993, -6.763, 13.203], [-5.856, 3.349, 13.108], [-10.092, -4.015, 14.069], [-11.825, -8.906, 13.511], [-7.377, 1.114, 13.287], [-12.764, -4.866, 14.227], [-3.158, 0.277, 14.213], [-4.915, -4.724, 14.329], [-8.076, -5.543, 14.007], [-15.188, -5.597, 13.906], [-5.76, -0.573, 13.928], [-17.916, 0.224, 16.214], [-14.597, -3.13, 16.415], [-15.268, -5.544, 16.465], [-16.266, -1.478, 16.384], [-16.931, -3.849, 16.341], [-17.6, -6.263, 16.394], [-18.269, -8.643, 16.375], [-18.616, -2.187, 16.409], [-19.288, -4.586, 16.187], [-19.936, -6.98, 16.4], [-20.624, -9.381, 16.215], [-21.239, -11.768, 16.389], [-20.951, -2.89, 16.42], [-21.613, -5.29, 16.468], [-22.261, -7.665, 16.429], [-22.928, -10.087, 16.427], [-12.272, -2.406, 16.41], [-23.929, -6.011, 16.428], [-24.554, -8.384, 16.425], [-13.942, -0.762, 16.486], [-15.554, 0.963, 16.18], [-16.994, 1.236, 18.314], [-13.652, -2.122, 18.426], [-14.301, -4.504, 18.381], [-15.338, -0.421, 18.375], [-15.992, -2.834, 18.382], [-16.653, -5.226, 18.395], [-17.313, -7.625, 18.394], [-17.658, -1.138, 18.35], [-18.328, -3.563, 18.33], [-18.983, -5.932, 18.353], [-19.654, -8.359, 18.332], [-20.301, -10.728, 18.369], [-19.984, -1.874, 18.417], [-20.637, -4.263, 18.386], [-21.302, -6.664, 18.414], [-21.962, -9.059, 18.384], [-22.624, -11.46, 18.396], [-22.982, -4.981, 18.412], [-23.633, -7.377, 18.416], [-24.288, -9.776, 18.423], [-25.972, -8.11, 18.353], [-11.037, -2.764, 20.39], [-12.708, -1.085, 20.39], [-13.366, -3.483, 20.39], [-14.378, 0.593, 20.39], [-15.036, -1.805, 20.39], [-15.694, -4.202, 20.39], [-16.352, -6.6, 20.39], [-16.706, -0.126, 20.39], [-17.365, -2.524, 20.39], [-18.023, -4.921, 20.39], [-18.681, -7.319, 20.39], [-19.339, -9.716, 20.39], [-19.035, -0.846, 20.39], [-19.693, -3.243, 20.39], [-20.351, -5.641, 20.39], [-21.009, -8.038, 20.39], [-21.668, -10.436, 20.39], [-22.022, -3.962, 20.39], [-22.68, -6.36, 20.39], [-23.338, -8.758, 20.39], [-25.008, -7.079, 20.39], [-18.039, 0.193, 22.391], [-14.699, -3.163, 22.391], [-15.357, -5.561, 22.391], [-16.369, -1.485, 22.391], [-17.027, -3.882, 22.391], [-17.685, -6.28, 22.391], [-18.344, -8.678, 22.391], [-18.698, -2.204, 22.391], [-19.356, -4.602, 22.391], [-20.014, -6.999, 22.391], [-20.672, -9.397, 22.391], [-21.33, -11.794, 22.391], [-21.026, -2.923, 22.391], [-21.684, -5.321, 22.391], [-22.342, -7.718, 22.391], [-23.001, -10.116, 22.391], [-12.37, -2.444, 22.391], [-24.013, -6.04, 22.391], [-24.671, -8.438, 22.391], [-14.04, -0.766, 22.391], [-15.711, 0.913, 22.391]]}, "notes_on_the_results": {"warnings": ["The ceramic's top, from which the height is taken, is at its highest O, and 0.26 Å above the bare face's. Of the atoms in its outer 1 Å, 4 of 9 O have risen by 0.14 to 0.55 Å, 1 of 1 W has risen by 0.21 Å and 1 of 9 O has sunk by 0.23 Å. The rest have kept their heights within 0.1 Å."]}, "run_times": ["search of a film's placings with PET-MAD (156 atoms): 349 s on 16 vCPUs (AMD EPYC).", "r²SCAN+rVV10 relaxation of a slab (156 atoms): 696 s on 60 vCPUs (AMD EPYC).", "r²SCAN+rVV10 relaxation of a slab, 4 runs (72 to 84 atoms): 110 to 1,824 s each on 16 vCPUs (AMD EPYC).", "r²SCAN+rVV10 levels of a slab (156 atoms): 313 s on 60 vCPUs (AMD EPYC)."]}